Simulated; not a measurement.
{"formula": "GdZn3As3", "space_group": "P6_3/mmc", "property": "refractive index and optical absorption", "method": {"name": "r²SCAN by independent particles, moved to HSE06's gap, without excitons, local fields, phonons or spin–orbit coupling", "program": "dft", "known_error": "We have no test on magnets, and in our tests on 54 other crystals with direct gaps over 1.2 eV, it missed the refractive index measured below the gap by 3% on average."}, "notes": ["In a magnet one shift for all transitions is crude, and those within an ion's own shell, which colour many such crystals, are missing. r²SCAN misplaces the f levels of Gd, so the transitions from or to them are unreliable.", "The remaining notes are on the crystal's structure and ground state.", "r²SCAN can choose the wrong magnetic order, or give one to a crystal that really has none."], "caution": "Some of these results are doubtful; see the notes after them.", "structure": {"cell": {"a": 4.124, "c": 20.44}, "sites": [["Gd", "2a", 0, 0, 0], ["Zn", "2c", "1/3", "2/3", 0.25], ["Zn", "4f", "1/3", "2/3", 0.6285], ["As", "2d", "1/3", "2/3", 0.75], ["As", "4f", "1/3", "2/3", 0.0848]], "relaxed_in": "r²SCAN", "starting_structure": "a calculated one, made by putting other elements into a structure from the Materials Project or the Crystallography Open Database and relaxing it with the learned potential PET-OMat"}, "values": {"refractive_index_at_long_wavelengths": 3.6, "electronic_permittivity": 13.0, "refractive_index_at_589_nm": 4.74, "refractive_index_at_589_nm_by_polarisation": {"across c": 4.55, "along c": 5.09}, "birefringence_at_long_wavelengths": 0.015, "birefringence_at_589_nm": 0.576, "abbe_number": null, "onset_of_direct_absorption_at_1_per_μm_eV": 1.4, "onset_above_band_gap_eV": 0.76, "onset_of_direct_absorption_at_10_per_μm_eV": 1.96, "direct_absorption_at_589_nm_per_μm": 18, "efficiency_of_an_ideal_solar_cell_0.5_μm_thick_by_direct_absorption_percent": 11.5}, "ground_state": {"method": "r²SCAN", "program": "dft", "energy_above_hull_meV_per_atom": 0, "magnetic_order": "antiferromagnetic"}, "notes_on_the_results": {"notes": ["Every transition is moved up by 0.22 eV, which makes the least direct gap 0.64 eV, as in HSE06. That is also its band gap.", "The transition across r²SCAN's least direct gap is forbidden or nearly so: its Kane energy 2|p|²/m is under 0.01 eV. The first transition at that point whose mean Kane energy is 1 eV or more lies 0.82 eV higher.", "Direct absorption that is under 1 per μm, but can still matter in a thick piece, begins at the least direct gap of 0.64 eV.", "Some polarisation reaches 1 per μm at 1.36 eV, and at 1.59 eV all of them do, a spread of 0.23 eV. By axis, it is first reached at 1.37 eV across c and 1.59 eV along c.", "Up to 8 eV, the mean ε₂, smoothed by 0.1 eV, has a peak of 19 at 3.0 eV.", "Light of 589 nm lies above the direct gap, so the index there is the real part of a complex one, which we haven't tested and which can change fast with the wavelength. The mean index doesn't rise from 656 nm to 486, where it is 4.54 and 4.45, so it has no Abbe number.", "Sunlight (AM1.5G) offers 61.1 mA/cm² above the band gap of 0.64 eV, of which a film 500 nm thick on a mirror, with no reflection at its front, absorbs 35.7. With only the radiative loss of a perfect absorber with that gap, a film's efficiency would be 11.5%.", "The order of its spins splits polarisations that the given structure makes alike, so the spread of the onsets is unsure, and the birefringence may owe something to that order.", "The onsets share the error of HSE06's gap. In our tests on 27 semiconductors to which it gave under 1 eV, HSE06 missed the measured gap by 0.2 eV on average.", "The remaining notes are on the crystal's structure and ground state.", "In r²SCAN, a gap as narrow as this crystal's is often half the real one, or less."]}, "run_times": {"this_property": ["HSE06 single point with band energies (28 atoms, 15 k-points, bands at 6 k-points, spin-polarised): 2.0 min on 32 vCPUs (AMD EPYC).", "PBEsol+U single point, 2 runs (28 atoms, 6 k-points, spin-polarised): 10 to 27 s each on 4 vCPUs.", "PBEsol+U search for the lowest filling of the orbitals (28 atoms, 6 k-points, spin-polarised, light settings): 3.6 min on 4 vCPUs (Intel Xeon Platinum 8488C).", "HSE06 single point with band energies (28 atoms, 15 k-points, bands at 6 k-points, spin-polarised): 9.1 min on 32 vCPUs (AMD EPYC).", "r²SCAN single point with independent-particle optics (28 atoms, 144 k-points, 360 bands, k·p interpolation between the k-points, spin-polarised): 5.9 min on 16 vCPUs (Intel Xeon).", "r²SCAN single point with independent-particle optics (28 atoms, 144 k-points, 1 k-point for the optics, 82 empty bands, spin-polarised): 2.8 min on 16 vCPUs (Intel Xeon).", "Together these used 8.5 vCPU-hours."]}}